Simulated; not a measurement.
{"series": "on β-Si₃N₄(0001) with 6.0 NH₂ and 6.0 NH per nm²: first MMe₃ binds at N–H and loses Me as CH₄; then NH₃ replaces the grafted group's Me with NH₂, releasing CH₄; and in this step NH₃ replaces the grafted group's Me with NH₂, releasing CH₄", "what_changes": "the central atom M", "about": "These values are gathered from the members' own records, and the series may have further members that aren't given here. A pair of members is compared in the methods that have both. The methods disagree on it if two put it in opposite orders, each by more than any stated margin, and it's otherwise too close to tell if one is within that margin. Signs are counted likewise. A percentage is null where the mean size is within the margin. Agreement between methods doesn't show that they're right.", "quantities": [{"quantity": "the barrier from the lowest earlier minimum on the surface to the saddle, in eV", "methods_and_checks": [{"for": ["Al", "Ga"], "about": "Plane-wave PAW DFT on slabs in VASP 6.6.1, with no zero-point terms. A learned potential proposed the structures, r²SCAN+rVV10 converged them, and any other method is a single point on those. This sort of step missed our check against measurements. Against 4 measured apparent activation energies, of silanes with silica's OH and of water with Al–CH₃, with zero-point terms added, r²SCAN+rVV10 was off by 0.27 eV on average (31% of their mean size), and too low in 2. On the same structures the error was 0.26 eV (30%) in HSE06-D3(BJ), 0.28 eV (33%) in rev-vdW-DF2, 0.48 eV (56%) in RPBE. Of 5 differences over 0.3 eV between those cases, r²SCAN+rVV10 had the right sign in 3, and was off by 0.45 eV (55%) on average. One reference was measured in supercritical CO₂, and one is our slope through two measured rates. No barrier of a metal precursor, or on a nitride, was checked. As a rough test of energies, one molecule's ligand exchanges in r²SCAN+rVV10 released this share of a whole cycle's measured heat, which includes the film's condensation: 72% for Al₂O₃. These checks, and any counts of repeated searches, are from calculations in our DFT code, another code. On our DFT code's structures for 81 cases, VASP's barriers and energies differed from that code's by a mean 0.016 eV in r²SCAN+rVV10 (1.4% of their mean size), by 0.009 eV or less in HSE06-D3(BJ) and RPBE (under 1%), and by 0.031 eV in rev-vdW-DF2 (3%). In the 38 quickest of 64 cases that were repeated whole, r²SCAN+rVV10's values differed by a median 0.013 eV (1%). But three of those searches ended with another path or site, and had values up to fourfold, or 1.5 eV, apart. RPBE has no dispersion term, so can put a state that dispersion binds, as it does a large adsorbed molecule, far too high. The methods' agreement is therefore also counted without it. A value “on a cluster” is a hybrid's on the slab, corrected to the named method on a cluster that is cut from it, and so isn't independent of that hybrid's."}, {"for": ["In"], "about": "Plane-wave PAW DFT on slabs in VASP 6.6.1, with no zero-point terms. A learned potential proposed the structures, r²SCAN+rVV10 converged them, and any other method is a single point on those. This sort of step missed our check against measurements. Against 4 measured apparent activation energies, of silanes with silica's OH and of water with Al–CH₃, with zero-point terms added, r²SCAN+rVV10 was off by 0.27 eV on average (31% of their mean size), and too low in 2. On the same structures the error was 0.26 eV (30%) in HSE06-D3(BJ), 0.28 eV (33%) in rev-vdW-DF2, 0.48 eV (56%) in RPBE. Of 5 differences over 0.3 eV between those cases, r²SCAN+rVV10 had the right sign in 3, and was off by 0.45 eV (55%) on average. One reference was measured in supercritical CO₂, and one is our slope through two measured rates. No barrier of a metal precursor, or on a nitride, was checked. As a rough test of energies, one molecule's ligand exchanges in r²SCAN+rVV10 released this share of a whole cycle's measured heat, which includes the film's condensation: 72% for Al₂O₃. These checks, and any counts of repeated searches, are from calculations in our DFT code, another code. On our DFT code's structures for 81 cases, VASP's barriers and energies differed from that code's by a mean 0.016 eV in r²SCAN+rVV10 (1.4% of their mean size), by 0.009 eV or less in HSE06-D3(BJ) and RPBE (under 1%), and by 0.031 eV in rev-vdW-DF2 (3%). In the 38 quickest of 64 cases that were repeated whole, r²SCAN+rVV10's values differed by a median 0.013 eV (1%). But three of those searches ended with another path or site, and had values up to fourfold, or 1.5 eV, apart. RPBE has no dispersion term, so can put a state that dispersion binds, as it does a large adsorbed molecule, far too high. The methods' agreement is therefore also counted without it."}], "members": [{"member": "Al", "r²SCAN+rVV10": 1.53, "HSE06-D3(BJ)": 1.65, "rev-vdW-DF2": 1.52, "RPBE": 1.61, "ωB97M-V on a cluster": 1.81}, {"member": "Ga", "r²SCAN+rVV10": 1.77, "CCSD(T) on a cluster": 2.02, "HSE06-D3(BJ)": 1.88, "rev-vdW-DF2": 1.72, "RPBE": 1.63, "ωB97M-V on a cluster": 1.99}, {"member": "In", "r²SCAN+rVV10": 1.53, "HSE06-D3(BJ)": 1.63, "rev-vdW-DF2": 1.53, "RPBE": 1.65}], "agreement": {"margin": 0.03, "all methods but RPBE and ωB97M-V on a cluster and CCSD(T) on a cluster": {"on_each_member's_sign": {"agree": 3, "disagree": 0}, "on_each_pair's_order": {"agree": 2, "disagree": 0, "too_close_to_tell": 1}}, "all methods": {"on_each_member's_sign": {"agree": 3, "disagree": 0}, "on_each_pair's_order": {"agree": 0, "disagree": 0, "too_close_to_tell": 3}}, "HSE06-D3(BJ) against r²SCAN+rVV10": {"on_each_member's_sign": {"agree": 3, "disagree": 0}, "on_each_pair's_order": {"agree": 2, "disagree": 0, "too_close_to_tell": 1}, "mean_difference": 0.11, "mean_absolute_difference_as_percent_of_the_mean_size": 6.8, "mean_absolute_difference_in_changes_between_members_as_percent_of_their_mean_size": 8.3}, "rev-vdW-DF2 against r²SCAN+rVV10": {"on_each_member's_sign": {"agree": 3, "disagree": 0}, "on_each_pair's_order": {"agree": 2, "disagree": 0, "too_close_to_tell": 1}, "mean_difference": -0.02, "mean_absolute_difference_as_percent_of_the_mean_size": 1.2, "mean_absolute_difference_in_changes_between_members_as_percent_of_their_mean_size": 20.8}, "RPBE against r²SCAN+rVV10": {"on_each_member's_sign": {"agree": 3, "disagree": 0}, "on_each_pair's_order": {"agree": 0, "disagree": 0, "too_close_to_tell": 3}, "mean_difference": 0.02, "mean_absolute_difference_as_percent_of_the_mean_size": 7.0, "mean_absolute_difference_in_changes_between_members_as_percent_of_their_mean_size": 108.3}, "ωB97M-V on a cluster against r²SCAN+rVV10": {"on_each_member's_sign": {"agree": 2, "disagree": 0}, "on_each_pair's_order": {"agree": 1, "disagree": 0}, "mean_difference": 0.25, "mean_absolute_difference_as_percent_of_the_mean_size": 15.2, "mean_absolute_difference_in_changes_between_members_as_percent_of_their_mean_size": 25.0}}}, {"quantity": "the largest rise on the whole way from the reactants to the products, any desorption included, in eV", "methods_and_checks": [{"for": ["Al", "Ga"], "about": "Plane-wave PAW DFT on slabs in VASP 6.6.1, with no zero-point terms. A learned potential proposed the structures, r²SCAN+rVV10 converged them, and any other method is a single point on those. This sort of step missed our check against measurements. Against 4 measured apparent activation energies, of silanes with silica's OH and of water with Al–CH₃, with zero-point terms added, r²SCAN+rVV10 was off by 0.27 eV on average (31% of their mean size), and too low in 2. On the same structures the error was 0.26 eV (30%) in HSE06-D3(BJ), 0.28 eV (33%) in rev-vdW-DF2, 0.48 eV (56%) in RPBE. Of 5 differences over 0.3 eV between those cases, r²SCAN+rVV10 had the right sign in 3, and was off by 0.45 eV (55%) on average. One reference was measured in supercritical CO₂, and one is our slope through two measured rates. No barrier of a metal precursor, or on a nitride, was checked. As a rough test of energies, one molecule's ligand exchanges in r²SCAN+rVV10 released this share of a whole cycle's measured heat, which includes the film's condensation: 72% for Al₂O₃. These checks, and any counts of repeated searches, are from calculations in our DFT code, another code. On our DFT code's structures for 81 cases, VASP's barriers and energies differed from that code's by a mean 0.016 eV in r²SCAN+rVV10 (1.4% of their mean size), by 0.009 eV or less in HSE06-D3(BJ) and RPBE (under 1%), and by 0.031 eV in rev-vdW-DF2 (3%). In the 38 quickest of 64 cases that were repeated whole, r²SCAN+rVV10's values differed by a median 0.013 eV (1%). But three of those searches ended with another path or site, and had values up to fourfold, or 1.5 eV, apart. RPBE has no dispersion term, so can put a state that dispersion binds, as it does a large adsorbed molecule, far too high. The methods' agreement is therefore also counted without it. A value “on a cluster” is a hybrid's on the slab, corrected to the named method on a cluster that is cut from it, and so isn't independent of that hybrid's."}, {"for": ["In"], "about": "Plane-wave PAW DFT on slabs in VASP 6.6.1, with no zero-point terms. A learned potential proposed the structures, r²SCAN+rVV10 converged them, and any other method is a single point on those. This sort of step missed our check against measurements. Against 4 measured apparent activation energies, of silanes with silica's OH and of water with Al–CH₃, with zero-point terms added, r²SCAN+rVV10 was off by 0.27 eV on average (31% of their mean size), and too low in 2. On the same structures the error was 0.26 eV (30%) in HSE06-D3(BJ), 0.28 eV (33%) in rev-vdW-DF2, 0.48 eV (56%) in RPBE. Of 5 differences over 0.3 eV between those cases, r²SCAN+rVV10 had the right sign in 3, and was off by 0.45 eV (55%) on average. One reference was measured in supercritical CO₂, and one is our slope through two measured rates. No barrier of a metal precursor, or on a nitride, was checked. As a rough test of energies, one molecule's ligand exchanges in r²SCAN+rVV10 released this share of a whole cycle's measured heat, which includes the film's condensation: 72% for Al₂O₃. These checks, and any counts of repeated searches, are from calculations in our DFT code, another code. On our DFT code's structures for 81 cases, VASP's barriers and energies differed from that code's by a mean 0.016 eV in r²SCAN+rVV10 (1.4% of their mean size), by 0.009 eV or less in HSE06-D3(BJ) and RPBE (under 1%), and by 0.031 eV in rev-vdW-DF2 (3%). In the 38 quickest of 64 cases that were repeated whole, r²SCAN+rVV10's values differed by a median 0.013 eV (1%). But three of those searches ended with another path or site, and had values up to fourfold, or 1.5 eV, apart. RPBE has no dispersion term, so can put a state that dispersion binds, as it does a large adsorbed molecule, far too high. The methods' agreement is therefore also counted without it."}], "members": [{"member": "Al", "r²SCAN+rVV10": 1.53, "HSE06-D3(BJ)": 1.65, "rev-vdW-DF2": 1.52, "RPBE": 1.61, "ωB97M-V on a cluster": 1.81}, {"member": "Ga", "r²SCAN+rVV10": 1.77, "CCSD(T) on a cluster": 2.02, "HSE06-D3(BJ)": 1.88, "rev-vdW-DF2": 1.72, "RPBE": 1.63, "ωB97M-V on a cluster": 1.99}, {"member": "In", "r²SCAN+rVV10": 1.53, "HSE06-D3(BJ)": 1.63, "rev-vdW-DF2": 1.53, "RPBE": 1.65}], "agreement": {"margin": 0.03, "all methods but RPBE and ωB97M-V on a cluster and CCSD(T) on a cluster": {"on_each_member's_sign": {"agree": 3, "disagree": 0}, "on_each_pair's_order": {"agree": 2, "disagree": 0, "too_close_to_tell": 1}}, "all methods": {"on_each_member's_sign": {"agree": 3, "disagree": 0}, "on_each_pair's_order": {"agree": 0, "disagree": 0, "too_close_to_tell": 3}}, "HSE06-D3(BJ) against r²SCAN+rVV10": {"on_each_member's_sign": {"agree": 3, "disagree": 0}, "on_each_pair's_order": {"agree": 2, "disagree": 0, "too_close_to_tell": 1}, "mean_difference": 0.11, "mean_absolute_difference_as_percent_of_the_mean_size": 6.8, "mean_absolute_difference_in_changes_between_members_as_percent_of_their_mean_size": 8.3}, "rev-vdW-DF2 against r²SCAN+rVV10": {"on_each_member's_sign": {"agree": 3, "disagree": 0}, "on_each_pair's_order": {"agree": 2, "disagree": 0, "too_close_to_tell": 1}, "mean_difference": -0.02, "mean_absolute_difference_as_percent_of_the_mean_size": 1.2, "mean_absolute_difference_in_changes_between_members_as_percent_of_their_mean_size": 20.8}, "RPBE against r²SCAN+rVV10": {"on_each_member's_sign": {"agree": 3, "disagree": 0}, "on_each_pair's_order": {"agree": 0, "disagree": 0, "too_close_to_tell": 3}, "mean_difference": 0.02, "mean_absolute_difference_as_percent_of_the_mean_size": 7.0, "mean_absolute_difference_in_changes_between_members_as_percent_of_their_mean_size": 108.3}, "ωB97M-V on a cluster against r²SCAN+rVV10": {"on_each_member's_sign": {"agree": 2, "disagree": 0}, "on_each_pair's_order": {"agree": 1, "disagree": 0}, "mean_difference": 0.25, "mean_absolute_difference_as_percent_of_the_mean_size": 15.2, "mean_absolute_difference_in_changes_between_members_as_percent_of_their_mean_size": 25.0}}}, {"quantity": "the saddle's energy from the gas, in eV", "methods_and_checks": [{"for": ["Al", "Ga"], "about": "Plane-wave PAW DFT on slabs in VASP 6.6.1, with no zero-point terms. A learned potential proposed the structures, r²SCAN+rVV10 converged them, and any other method is a single point on those. This sort of step missed our check against measurements. Against 4 measured apparent activation energies, of silanes with silica's OH and of water with Al–CH₃, with zero-point terms added, r²SCAN+rVV10 was off by 0.27 eV on average (31% of their mean size), and too low in 2. On the same structures the error was 0.26 eV (30%) in HSE06-D3(BJ), 0.28 eV (33%) in rev-vdW-DF2, 0.48 eV (56%) in RPBE. Of 5 differences over 0.3 eV between those cases, r²SCAN+rVV10 had the right sign in 3, and was off by 0.45 eV (55%) on average. One reference was measured in supercritical CO₂, and one is our slope through two measured rates. No barrier of a metal precursor, or on a nitride, was checked. As a rough test of energies, one molecule's ligand exchanges in r²SCAN+rVV10 released this share of a whole cycle's measured heat, which includes the film's condensation: 72% for Al₂O₃. These checks, and any counts of repeated searches, are from calculations in our DFT code, another code. On our DFT code's structures for 81 cases, VASP's barriers and energies differed from that code's by a mean 0.016 eV in r²SCAN+rVV10 (1.4% of their mean size), by 0.009 eV or less in HSE06-D3(BJ) and RPBE (under 1%), and by 0.031 eV in rev-vdW-DF2 (3%). In the 38 quickest of 64 cases that were repeated whole, r²SCAN+rVV10's values differed by a median 0.013 eV (1%). But three of those searches ended with another path or site, and had values up to fourfold, or 1.5 eV, apart. RPBE has no dispersion term, so can put a state that dispersion binds, as it does a large adsorbed molecule, far too high. The methods' agreement is therefore also counted without it. A value “on a cluster” is a hybrid's on the slab, corrected to the named method on a cluster that is cut from it, and so isn't independent of that hybrid's."}, {"for": ["In"], "about": "Plane-wave PAW DFT on slabs in VASP 6.6.1, with no zero-point terms. A learned potential proposed the structures, r²SCAN+rVV10 converged them, and any other method is a single point on those. This sort of step missed our check against measurements. Against 4 measured apparent activation energies, of silanes with silica's OH and of water with Al–CH₃, with zero-point terms added, r²SCAN+rVV10 was off by 0.27 eV on average (31% of their mean size), and too low in 2. On the same structures the error was 0.26 eV (30%) in HSE06-D3(BJ), 0.28 eV (33%) in rev-vdW-DF2, 0.48 eV (56%) in RPBE. Of 5 differences over 0.3 eV between those cases, r²SCAN+rVV10 had the right sign in 3, and was off by 0.45 eV (55%) on average. One reference was measured in supercritical CO₂, and one is our slope through two measured rates. No barrier of a metal precursor, or on a nitride, was checked. As a rough test of energies, one molecule's ligand exchanges in r²SCAN+rVV10 released this share of a whole cycle's measured heat, which includes the film's condensation: 72% for Al₂O₃. These checks, and any counts of repeated searches, are from calculations in our DFT code, another code. On our DFT code's structures for 81 cases, VASP's barriers and energies differed from that code's by a mean 0.016 eV in r²SCAN+rVV10 (1.4% of their mean size), by 0.009 eV or less in HSE06-D3(BJ) and RPBE (under 1%), and by 0.031 eV in rev-vdW-DF2 (3%). In the 38 quickest of 64 cases that were repeated whole, r²SCAN+rVV10's values differed by a median 0.013 eV (1%). But three of those searches ended with another path or site, and had values up to fourfold, or 1.5 eV, apart. RPBE has no dispersion term, so can put a state that dispersion binds, as it does a large adsorbed molecule, far too high. The methods' agreement is therefore also counted without it."}], "members": [{"member": "Al", "r²SCAN+rVV10": 1.1, "HSE06-D3(BJ)": 1.21, "rev-vdW-DF2": 1.11, "RPBE": 1.47, "ωB97M-V on a cluster": 1.38}, {"member": "Ga", "r²SCAN+rVV10": 1.32, "CCSD(T) on a cluster": 1.6, "HSE06-D3(BJ)": 1.43, "rev-vdW-DF2": 1.28, "RPBE": 1.51, "ωB97M-V on a cluster": 1.56}, {"member": "In", "r²SCAN+rVV10": 1.12, "HSE06-D3(BJ)": 1.22, "rev-vdW-DF2": 1.15, "RPBE": 1.56}], "agreement": {"margin": 0.03, "all methods but RPBE and ωB97M-V on a cluster and CCSD(T) on a cluster": {"on_each_member's_sign": {"agree": 3, "disagree": 0}, "on_each_pair's_order": {"agree": 2, "disagree": 0, "too_close_to_tell": 1}}, "all methods": {"on_each_member's_sign": {"agree": 3, "disagree": 0}, "on_each_pair's_order": {"agree": 1, "disagree": 1, "too_close_to_tell": 1}}, "HSE06-D3(BJ) against r²SCAN+rVV10": {"on_each_member's_sign": {"agree": 3, "disagree": 0}, "on_each_pair's_order": {"agree": 2, "disagree": 0, "too_close_to_tell": 1}, "mean_difference": 0.107, "mean_absolute_difference_as_percent_of_the_mean_size": 9.0, "mean_absolute_difference_in_changes_between_members_as_percent_of_their_mean_size": 4.5}, "rev-vdW-DF2 against r²SCAN+rVV10": {"on_each_member's_sign": {"agree": 3, "disagree": 0}, "on_each_pair's_order": {"agree": 2, "disagree": 0, "too_close_to_tell": 1}, "mean_difference": 0.0, "mean_absolute_difference_as_percent_of_the_mean_size": 2.3, "mean_absolute_difference_in_changes_between_members_as_percent_of_their_mean_size": 31.8}, "RPBE against r²SCAN+rVV10": {"on_each_member's_sign": {"agree": 3, "disagree": 0}, "on_each_pair's_order": {"agree": 1, "disagree": 1, "too_close_to_tell": 1}, "mean_difference": 0.333, "mean_absolute_difference_as_percent_of_the_mean_size": 28.2, "mean_absolute_difference_in_changes_between_members_as_percent_of_their_mean_size": 113.6}, "ωB97M-V on a cluster against r²SCAN+rVV10": {"on_each_member's_sign": {"agree": 2, "disagree": 0}, "on_each_pair's_order": {"agree": 1, "disagree": 0}, "mean_difference": 0.26, "mean_absolute_difference_as_percent_of_the_mean_size": 21.5, "mean_absolute_difference_in_changes_between_members_as_percent_of_their_mean_size": 18.2}}}, {"quantity": "the adsorption energy, in eV", "methods_and_checks": [{"for": ["Al", "Ga"], "about": "Plane-wave PAW DFT on slabs in VASP 6.6.1, with no zero-point terms. A learned potential proposed the structures, r²SCAN+rVV10 converged them, and any other method is a single point on those. This sort of step missed our check against measurements. Against 4 measured apparent activation energies, of silanes with silica's OH and of water with Al–CH₃, with zero-point terms added, r²SCAN+rVV10 was off by 0.27 eV on average (31% of their mean size), and too low in 2. On the same structures the error was 0.26 eV (30%) in HSE06-D3(BJ), 0.28 eV (33%) in rev-vdW-DF2, 0.48 eV (56%) in RPBE. Of 5 differences over 0.3 eV between those cases, r²SCAN+rVV10 had the right sign in 3, and was off by 0.45 eV (55%) on average. One reference was measured in supercritical CO₂, and one is our slope through two measured rates. No barrier of a metal precursor, or on a nitride, was checked. As a rough test of energies, one molecule's ligand exchanges in r²SCAN+rVV10 released this share of a whole cycle's measured heat, which includes the film's condensation: 72% for Al₂O₃. These checks, and any counts of repeated searches, are from calculations in our DFT code, another code. On our DFT code's structures for 81 cases, VASP's barriers and energies differed from that code's by a mean 0.016 eV in r²SCAN+rVV10 (1.4% of their mean size), by 0.009 eV or less in HSE06-D3(BJ) and RPBE (under 1%), and by 0.031 eV in rev-vdW-DF2 (3%). In the 38 quickest of 64 cases that were repeated whole, r²SCAN+rVV10's values differed by a median 0.013 eV (1%). But three of those searches ended with another path or site, and had values up to fourfold, or 1.5 eV, apart. RPBE has no dispersion term, so can put a state that dispersion binds, as it does a large adsorbed molecule, far too high. The methods' agreement is therefore also counted without it. A value “on a cluster” is a hybrid's on the slab, corrected to the named method on a cluster that is cut from it, and so isn't independent of that hybrid's."}, {"for": ["In"], "about": "Plane-wave PAW DFT on slabs in VASP 6.6.1, with no zero-point terms. A learned potential proposed the structures, r²SCAN+rVV10 converged them, and any other method is a single point on those. This sort of step missed our check against measurements. Against 4 measured apparent activation energies, of silanes with silica's OH and of water with Al–CH₃, with zero-point terms added, r²SCAN+rVV10 was off by 0.27 eV on average (31% of their mean size), and too low in 2. On the same structures the error was 0.26 eV (30%) in HSE06-D3(BJ), 0.28 eV (33%) in rev-vdW-DF2, 0.48 eV (56%) in RPBE. Of 5 differences over 0.3 eV between those cases, r²SCAN+rVV10 had the right sign in 3, and was off by 0.45 eV (55%) on average. One reference was measured in supercritical CO₂, and one is our slope through two measured rates. No barrier of a metal precursor, or on a nitride, was checked. As a rough test of energies, one molecule's ligand exchanges in r²SCAN+rVV10 released this share of a whole cycle's measured heat, which includes the film's condensation: 72% for Al₂O₃. These checks, and any counts of repeated searches, are from calculations in our DFT code, another code. On our DFT code's structures for 81 cases, VASP's barriers and energies differed from that code's by a mean 0.016 eV in r²SCAN+rVV10 (1.4% of their mean size), by 0.009 eV or less in HSE06-D3(BJ) and RPBE (under 1%), and by 0.031 eV in rev-vdW-DF2 (3%). In the 38 quickest of 64 cases that were repeated whole, r²SCAN+rVV10's values differed by a median 0.013 eV (1%). But three of those searches ended with another path or site, and had values up to fourfold, or 1.5 eV, apart. RPBE has no dispersion term, so can put a state that dispersion binds, as it does a large adsorbed molecule, far too high. The methods' agreement is therefore also counted without it."}], "members": [{"member": "Al", "r²SCAN+rVV10": -0.43, "HSE06-D3(BJ)": -0.43, "rev-vdW-DF2": -0.41, "RPBE": -0.13, "ωB97M-V on a cluster": -0.43}, {"member": "Ga", "r²SCAN+rVV10": -0.46, "CCSD(T) on a cluster": -0.42, "HSE06-D3(BJ)": -0.46, "rev-vdW-DF2": -0.43, "RPBE": -0.12, "ωB97M-V on a cluster": -0.43}, {"member": "In", "r²SCAN+rVV10": -0.41, "HSE06-D3(BJ)": -0.4, "rev-vdW-DF2": -0.38, "RPBE": -0.09}], "agreement": {"margin": 0.03, "all methods but RPBE and ωB97M-V on a cluster and CCSD(T) on a cluster": {"on_each_member's_sign": {"agree": 3, "disagree": 0}, "on_each_pair's_order": {"agree": 1, "disagree": 0, "too_close_to_tell": 2}}, "all methods": {"on_each_member's_sign": {"agree": 3, "disagree": 0}, "on_each_pair's_order": {"agree": 0, "disagree": 0, "too_close_to_tell": 3}}, "HSE06-D3(BJ) against r²SCAN+rVV10": {"on_each_member's_sign": {"agree": 3, "disagree": 0}, "on_each_pair's_order": {"agree": 1, "disagree": 0, "too_close_to_tell": 2}, "mean_difference": 0.00333, "mean_absolute_difference_as_percent_of_the_mean_size": 0.8, "mean_absolute_difference_in_changes_between_members_as_percent_of_their_mean_size": 20.0}, "rev-vdW-DF2 against r²SCAN+rVV10": {"on_each_member's_sign": {"agree": 3, "disagree": 0}, "on_each_pair's_order": {"agree": 1, "disagree": 0, "too_close_to_tell": 2}, "mean_difference": 0.0267, "mean_absolute_difference_as_percent_of_the_mean_size": 6.2, "mean_absolute_difference_in_changes_between_members_as_percent_of_their_mean_size": 20.0}, "RPBE against r²SCAN+rVV10": {"on_each_member's_sign": {"agree": 3, "disagree": 0}, "on_each_pair's_order": {"agree": 0, "disagree": 0, "too_close_to_tell": 3}, "mean_difference": 0.32, "mean_absolute_difference_as_percent_of_the_mean_size": 73.8, "mean_absolute_difference_in_changes_between_members_as_percent_of_their_mean_size": 80.0}, "ωB97M-V on a cluster against r²SCAN+rVV10": {"on_each_member's_sign": {"agree": 2, "disagree": 0}, "on_each_pair's_order": {"agree": 0, "disagree": 0, "too_close_to_tell": 1}, "mean_difference": 0.015, "mean_absolute_difference_as_percent_of_the_mean_size": 3.4, "mean_absolute_difference_in_changes_between_members_as_percent_of_their_mean_size": 100.0}}}, {"quantity": "the reaction energy, in eV", "methods_and_checks": [{"for": ["Al", "Ga"], "about": "Plane-wave PAW DFT on slabs in VASP 6.6.1, with no zero-point terms. A learned potential proposed the structures, r²SCAN+rVV10 converged them, and any other method is a single point on those. This sort of step missed our check against measurements. Against 4 measured apparent activation energies, of silanes with silica's OH and of water with Al–CH₃, with zero-point terms added, r²SCAN+rVV10 was off by 0.27 eV on average (31% of their mean size), and too low in 2. On the same structures the error was 0.26 eV (30%) in HSE06-D3(BJ), 0.28 eV (33%) in rev-vdW-DF2, 0.48 eV (56%) in RPBE. Of 5 differences over 0.3 eV between those cases, r²SCAN+rVV10 had the right sign in 3, and was off by 0.45 eV (55%) on average. One reference was measured in supercritical CO₂, and one is our slope through two measured rates. No barrier of a metal precursor, or on a nitride, was checked. As a rough test of energies, one molecule's ligand exchanges in r²SCAN+rVV10 released this share of a whole cycle's measured heat, which includes the film's condensation: 72% for Al₂O₃. These checks, and any counts of repeated searches, are from calculations in our DFT code, another code. On our DFT code's structures for 81 cases, VASP's barriers and energies differed from that code's by a mean 0.016 eV in r²SCAN+rVV10 (1.4% of their mean size), by 0.009 eV or less in HSE06-D3(BJ) and RPBE (under 1%), and by 0.031 eV in rev-vdW-DF2 (3%). In the 38 quickest of 64 cases that were repeated whole, r²SCAN+rVV10's values differed by a median 0.013 eV (1%). But three of those searches ended with another path or site, and had values up to fourfold, or 1.5 eV, apart. RPBE has no dispersion term, so can put a state that dispersion binds, as it does a large adsorbed molecule, far too high. The methods' agreement is therefore also counted without it. A value “on a cluster” is a hybrid's on the slab, corrected to the named method on a cluster that is cut from it, and so isn't independent of that hybrid's."}, {"for": ["In"], "about": "Plane-wave PAW DFT on slabs in VASP 6.6.1, with no zero-point terms. A learned potential proposed the structures, r²SCAN+rVV10 converged them, and any other method is a single point on those. This sort of step missed our check against measurements. Against 4 measured apparent activation energies, of silanes with silica's OH and of water with Al–CH₃, with zero-point terms added, r²SCAN+rVV10 was off by 0.27 eV on average (31% of their mean size), and too low in 2. On the same structures the error was 0.26 eV (30%) in HSE06-D3(BJ), 0.28 eV (33%) in rev-vdW-DF2, 0.48 eV (56%) in RPBE. Of 5 differences over 0.3 eV between those cases, r²SCAN+rVV10 had the right sign in 3, and was off by 0.45 eV (55%) on average. One reference was measured in supercritical CO₂, and one is our slope through two measured rates. No barrier of a metal precursor, or on a nitride, was checked. As a rough test of energies, one molecule's ligand exchanges in r²SCAN+rVV10 released this share of a whole cycle's measured heat, which includes the film's condensation: 72% for Al₂O₃. These checks, and any counts of repeated searches, are from calculations in our DFT code, another code. On our DFT code's structures for 81 cases, VASP's barriers and energies differed from that code's by a mean 0.016 eV in r²SCAN+rVV10 (1.4% of their mean size), by 0.009 eV or less in HSE06-D3(BJ) and RPBE (under 1%), and by 0.031 eV in rev-vdW-DF2 (3%). In the 38 quickest of 64 cases that were repeated whole, r²SCAN+rVV10's values differed by a median 0.013 eV (1%). But three of those searches ended with another path or site, and had values up to fourfold, or 1.5 eV, apart. RPBE has no dispersion term, so can put a state that dispersion binds, as it does a large adsorbed molecule, far too high. The methods' agreement is therefore also counted without it."}], "members": [{"member": "Al", "r²SCAN+rVV10": -0.94, "HSE06-D3(BJ)": -0.86, "rev-vdW-DF2": -0.89, "RPBE": -0.87, "ωB97M-V on a cluster": -0.89}, {"member": "Ga", "r²SCAN+rVV10": -0.53, "HSE06-D3(BJ)": -0.47, "rev-vdW-DF2": -0.49, "RPBE": -0.49}, {"member": "In", "r²SCAN+rVV10": -0.48, "HSE06-D3(BJ)": -0.4, "rev-vdW-DF2": -0.45, "RPBE": -0.44}], "agreement": {"margin": 0.03, "all methods but RPBE and ωB97M-V on a cluster": {"on_each_member's_sign": {"agree": 3, "disagree": 0}, "on_each_pair's_order": {"agree": 3, "disagree": 0}}, "all methods": {"on_each_member's_sign": {"agree": 3, "disagree": 0}, "on_each_pair's_order": {"agree": 3, "disagree": 0}}, "HSE06-D3(BJ) against r²SCAN+rVV10": {"on_each_member's_sign": {"agree": 3, "disagree": 0}, "on_each_pair's_order": {"agree": 3, "disagree": 0}, "mean_difference": 0.0733, "mean_absolute_difference_as_percent_of_the_mean_size": 11.3, "mean_absolute_difference_in_changes_between_members_as_percent_of_their_mean_size": 4.3}, "rev-vdW-DF2 against r²SCAN+rVV10": {"on_each_member's_sign": {"agree": 3, "disagree": 0}, "on_each_pair's_order": {"agree": 3, "disagree": 0}, "mean_difference": 0.04, "mean_absolute_difference_as_percent_of_the_mean_size": 6.2, "mean_absolute_difference_in_changes_between_members_as_percent_of_their_mean_size": 4.3}, "RPBE against r²SCAN+rVV10": {"on_each_member's_sign": {"agree": 3, "disagree": 0}, "on_each_pair's_order": {"agree": 3, "disagree": 0}, "mean_difference": 0.05, "mean_absolute_difference_as_percent_of_the_mean_size": 7.7, "mean_absolute_difference_in_changes_between_members_as_percent_of_their_mean_size": 6.5}}}]}